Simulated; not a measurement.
{"material": "amorphous Zr₉₃Y₇ oxide", "nominal_atomic_percent": {"O": 66.27, "Y": 2.36, "Zr": 31.37}, "how_its_cells_were_made": "The learned potential PET-MAD-S 1.6 cooled 6 melts of about 100 atoms (starting temperature 3600 to 4100 K) at 80 to 90 K/ps, with its pressure corrected to DFT's, to 45% of their starting temperature, and then to 300 K in a few ps. VASP, in r²SCAN+rVV10 without spin, then relaxed each glass's atoms and volume at 0 K. Springs kept the hot anions from pairing. So fast a quench leaves more disorder than a real glass has, and the composition may really crystallise or unmix.", "cells": 6, "density": {"method": "The volume that VASP's r²SCAN+rVV10 gave after the learned potential's quench.", "known_error": "It was 4% from the measured density (root mean square) in 45 oxide glasses and dense films.", "g_per_cm3": 5.55}, "thermal_conductivity": {"method": "Calculated by the harmonic theory of Allen and Feldman, in r²SCAN+rVV10 without spin, by our plane-wave PAW DFT code. That relaxed each cell's atoms again at its volume, to 0.003 eV/Å, and found its force constants by perturbation theory, at 500 eV and Γ. They were interpolated to 4×4×4 wavevectors, with the long-ranged forces of the Born charges. A mode's diffusivity sums its couplings to the others by the heat flux, and we gave that sum's delta function a Gaussian's standard deviation of 1.1 to 1.2 meV, which is four spacings of the lower half of the modes. The modes have Bose–Einstein statistics, and the structure is frozen at every temperature. Anharmonicity, the long free paths of sound waves, any electrons' heat and a film's interfaces are left out.", "known_error": "It usually reads low, and it failed its check on films. For about 55 bulk oxide glasses at room temperature, it gave a median 0.8 of the measured value, and 0.65 to 1.1 for eight in ten. About a quarter of those were measured as diffusivities, which we multiplied by our own heat capacities. For 19 oxide and nitride films the median was 0.8 too, but that range was 0.5 to 1.6, and it predicted the changes between one laboratory's films no better than assuming none. In–Zn and In–Ga–Zn oxides read 0.45 to 0.75, and no oxide of Hf or Zr could be checked. Other temperatures are nearly unchecked, and the cold values can be much lower still, as Si₃N₄'s was at 100 K.", "numerical_tests": "In tests on three to fourteen oxide cells each, other k-points, a higher cutoff or HSE06 moved the value at 300 K by under 2%. Twice the atoms moved Al₂O₃'s by 2%, and SiO₂'s by −1 ± 8%. VASP's force constants, with our own sum, agreed within 3% in two cells.", "cautions": ["Some of these results are doubtful; see the notes after them."], "at_300_k_w_per_m_k": 1.07, "its_standard_error_over_the_cells": 0.02, "by_cell_at_300_k_w_per_m_k": {"1": 1.05, "2": 1.14, "3": 1.06, "4": 1.02, "5": 1.1, "6": 1.06}, "thermal_diffusivity_at_300_k_mm2_per_s": 0.42, "by_temperature_w_per_m_k": {"100 K": 0.514, "150 K": 0.735, "200 K": 0.891, "250 K": 0.998, "300 K": 1.07, "400 K": 1.16, "500 K": 1.21, "600 K": 1.24}, "notes_on_the_results": {"cautions": ["In cell 5, some interpolated modes away from Γ are imaginary, and are left out.", "In cell 5, halving or doubling the Gaussian changes the value at 100 K by 14%."]}}, "minimum_thermal_conductivity": {"method": "Cahill and Pohl's formula, for comparison, with the speeds of sound from Voigt's averages of VASP's r²SCAN+rVV10 elastic constants. For those a learned potential proposed how the ions follow a strain.", "known_error": "For about 75 oxides and nitrides, the value at 300 K was a median 1.0 times the measured one, and 0.7 to 1.6 for eight in ten. Such cells' Young's moduli average about a fifth under the measured ones, so the speeds are probably a tenth low.", "longitudinal_and_transverse_speeds_km_per_s": [6.0, 3.18], "at_300_k_w_per_m_k": 1.1, "at_high_temperature_w_per_m_k": 1.3}, "thermodynamics": {"method": "Our harmonic sums over the same r²SCAN+rVV10 modes of our DFT code, at constant volume.", "known_error": "They weren't checked against measurements. They leave out anharmonicity, expansion, the glass transition and the configurational entropy.", "heat_capacity_j_per_g_k": {"100 K": 0.175, "150 K": 0.279, "200 K": 0.359, "250 K": 0.418, "300 K": 0.46, "400 K": 0.512, "500 K": 0.541, "600 K": 0.559}, "vibrational_entropy_at_300_k_j_per_k_and_mole_of_atoms": 18.8, "zero_point_energy_mev_per_atom": 67.7}, "vibrations": {"method": "Our sums over the same harmonic r²SCAN+rVV10 modes and Allen–Feldman diffusivities of our DFT code, with the cells pooled. A participation ratio is 1 where all atoms share a mode's energy equally.", "known_error": "They weren't checked against measurements. In four cells of various glasses, VASP's wavenumbers agreed within about 5 cm⁻¹ (root mean square). So small a cell describes the lowest band poorly, and overstates a localised mode's participation ratio.", "columns": ["per cent of the modes", "their mean diffusivity in mm²/s", "per cent of the conductivity at 300 K", "their mean participation ratio at Γ", "per cent of the infrared intensity at Γ, by the Born charges of every cell"], "by_wavenumber_per_cm": {"0 to 50": [1.1, 1.317, 4.4, 0.18, 0.2], "50 to 100": [4.9, 0.69, 10.5, 0.29, 0.7], "100 to 150": [8.6, 0.548, 14.3, 0.31, 1.7], "150 to 200": [9.2, 0.507, 13.7, 0.37, 4.0], "200 to 250": [9.2, 0.454, 11.9, 0.43, 7.3], "250 to 300": [9.2, 0.39, 9.7, 0.45, 12.0], "300 to 350": [8.7, 0.342, 7.6, 0.46, 17.4], "350 to 400": [8.2, 0.335, 6.6, 0.43, 18.0], "400 to 450": [7.9, 0.332, 5.8, 0.4, 12.1], "450 to 500": [7.8, 0.314, 5.0, 0.38, 8.9], "500 to 550": [7.1, 0.292, 3.9, 0.34, 7.0], "550 to 600": [5.3, 0.271, 2.5, 0.31, 4.4], "600 to 650": [2.9, 0.235, 1.1, 0.28, 1.7], "650 to 700": [3.7, 0.27, 1.4, 0.31, 1.3], "700 to 750": [3.5, 0.247, 1.1, 0.23, 1.6], "750 to 800": [2.1, 0.155, 0.4, 0.12, 1.0], "800 to 850": [0.6, 0.097, 0.1, 0.06, 0.3], "850 to 900": [0.1, 0.208, 0.0, 0.02, 0.4]}}, "dielectric_response": {"method": "Perturbation theory in r²SCAN+rVV10 by our DFT code, on a shifted 2×2×2 mesh, with the ions' part from the harmonic modes at Γ. One soft mode can dominate that part in a cell, so these are medians over every cell.", "known_error": "These weren't themselves checked against measurements. In 356 oxide cells both constants were a median 2% above those of a method in VASP, whose static constant erred by about 25% against measured oxides. That one was 1.6 to 1.8 times too high for five of nine films with much La or Zr, and only 0.4 to 0.6 of the four highest measured constants, those of Nb₂O₅, SrTa₂O₆, LaLuO₃ and a bismuth borate.", "electronic_dielectric_constant": 4.74, "static_dielectric_constant": 25.0, "mean_born_charges_e": {"O": -2.59, "Y": 4.0, "Zr": 5.18}}, "run_times": ["r²SCAN+rVV10 relaxation, perturbation theory with a field and Allen–Feldman sums in our DFT code, 6 runs (98 to 101 atoms): 482 to 607 s each on 16 vCPUs (AMD EPYC)."]}